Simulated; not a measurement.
{"formula": "ScO2", "space_group": "C2/m", "property": "Seebeck coefficient against doping and temperature", "of": {"carriers": "holes"}, "method": {"name": "Boltzmann equation at a constant relaxation time, on r²SCAN's bands with spin–orbit coupling", "program": "The DFT code and BoltzTraP2 26.3.1", "known_error": "In our only tests with gaps over 1 eV in r²SCAN, on three oxides and TiCoSb, whose gaps reach 2.2 eV, it fell short of all 14 measured coefficients, typically by a third."}, "notes": ["BoltzTraP2 interpolated the bands from 422 k-points that symmetry leaves distinct, and misses further points near the edges by about 1 meV.", "Each mass is that of one parabolic band with as many holes and the same conductivity or Seebeck coefficient.", "The values without an axis are for grains of all orientations side by side. In so low a symmetry the axes are the conductivity's principal ones, which are found anew at each doping and temperature.", "While one sign of carrier conducts, the coefficient depends on how the relaxation time changes with energy, and not on its length. The second set of values has scattering in proportion to the density of states, which in doped crystals missed measurements by more, nearly always falling short, and sometimes had the wrong sign.", "Doping only moves the Fermi level in the static crystal's bands, which is crude at 10²¹ per cm³. Phonon drag and polarons are left out, and whether the crystal can be so doped or so heated isn't calculated.", "The remaining notes are on the crystal's structure and ground state.", "The gap in r²SCAN is typically 20 to 30% too narrow, by our tests."], "caution": "Some of these results are doubtful; see the notes after them.", "values": {"net_doping_per_cm3": [1e+18, 1e+19, 1e+20, 1e+21], "seebeck_coefficient_microvolt_per_K": {"300 K": [721, 522, 326, 143], "600 K": [805, 606, 408, 216], "900 K": [852, 654, 456, 260]}, "seebeck_coefficient_with_scattering_by_density_of_states_microvolt_per_K": {"300 K": [673, 475, 282, 116], "600 K": [761, 563, 366, 176], "900 K": [808, 610, 412, 218]}, "seebeck_coefficient_by_axis_microvolt_per_K": {"best conducting": {"300 K": [722, 524, 327, 145], "600 K": [810, 612, 414, 222], "900 K": [860, 662, 464, 268]}, "second": {"300 K": [721, 522, 326, 141], "600 K": [796, 598, 399, 205], "900 K": [837, 638, 440, 244]}, "third": {"300 K": [706, 508, 310, 127], "600 K": [794, 595, 398, 209], "900 K": [848, 650, 452, 258]}}, "conductivity_over_relaxation_time_1e18_per_ohm_m_s": {"300 K": [0.0099, 0.099, 0.99, 9.9], "600 K": [0.0096, 0.096, 0.96, 9.5], "900 K": [0.0091, 0.091, 0.91, 8.9]}, "conductivity_over_relaxation_time_by_axis_1e18_per_ohm_m_s": {"best conducting": {"300 K": [0.018, 0.18, 1.8, 18], "600 K": [0.018, 0.18, 1.8, 18], "900 K": [0.017, 0.17, 1.7, 17]}, "second": {"300 K": [0.01, 0.1, 1.0, 10], "600 K": [0.0097, 0.097, 0.97, 9.5], "900 K": [0.0086, 0.086, 0.86, 8.4]}, "third": {"300 K": [0.0018, 0.018, 0.18, 1.6], "600 K": [0.0016, 0.016, 0.16, 1.5], "900 K": [0.0014, 0.014, 0.14, 1.4]}}, "fermi_level_below_the_valence_band_top_eV": {"300 K": [-0.15, -0.09, -0.03, 0.05], "600 K": [-0.36, -0.24, -0.12, 0.02], "900 K": [-0.58, -0.4, -0.22, -0.03]}, "conductivity_mass_in_electron_masses": {"300 K": [2.8, 2.8, 2.8, 2.9], "600 K": [2.9, 2.9, 2.9, 3.0], "900 K": [3.1, 3.1, 3.1, 3.1]}, "seebeck_mass_in_electron_masses": {"300 K": [5.8, 5.8, 5.8, 5.7], "600 K": [5.6, 5.6, 5.6, 5.5], "900 K": [5.4, 5.4, 5.4, 5.3]}, "highest_power_factor_over_relaxation_time_1e10_W_per_m_K2_s": {"300 K": 20, "600 K": 44, "900 K": 61}, "doping_at_that_power_factor_per_cm3": {"300 K": 1e+21, "600 K": 1e+21, "900 K": 1e+21}, "seebeck_coefficient_at_that_power_factor_microvolt_per_K": {"300 K": 143, "600 K": 216, "900 K": 260}, "gap_of_these_bands_eV": 3.93}, "structure": {"cell": {"a": 6.569, "b": 3.368, "c": 5.746, "beta": 95.8}, "sites": [["Sc", "4i", 0.1784, 0, 0.2254], ["O", "4i", 0.1426, 0, 0.8536], ["O", "4i", 0.4012, 0, 0.5452]], "relaxed_in": "r²SCAN", "starting_structure": "a calculated one from the Open Quantum Materials Database"}, "ground_state": {"method": "r²SCAN", "program": "dft", "energy_above_hull_meV_per_atom": 77, "magnetic_order": "none"}, "notes_on_the_results": {"notes": ["The bands have a gap of 3.93 eV, against a gap of 3.93 eV without spin–orbit coupling.", "Within 0.3 eV of their top, the valence bands have maxima at the zone-boundary point k = (1, 0, −0.5) (one valley) and at a point near k = (0.95, 0, 0.29) (2 valleys, 0.04 eV lower). Here k is in the reciprocal axes of the conventional cell. Valleys with a barrier of under 15 meV between them count as one.", "The highest power factor is sought among the dopings of 10¹⁷ to 10²¹ per cm³ that give the coefficient the carriers' own sign, and leave the Fermi level within 0.5 eV of the gap. At 300, 600 and 900 K it is still rising at one of those limits."]}, "run_times": {"this_property": ["r²SCAN+SOC single point with band energies, 2 runs (6 atoms, 160 k-points): 7 s (bands at 162 k-points) and 9 s (bands at 300 k-points) on 16 vCPUs (AMD EPYC).", "BoltzTraP2, band interpolation and Boltzmann transport (6 atoms, 6 bands, 422 irreducible k-points): 8 s on 4 vCPUs (AMD EPYC).", "BoltzTraP2, band interpolation and search for valleys (6 atoms, 6 bands, 422 irreducible k-points): 4 s on 4 vCPUs (AMD EPYC).", "Together these used 5.1 vCPU-minutes."]}}